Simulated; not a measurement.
{"formula": "Hg4TeSeS2", "space_group": "I-42m", "property": "electric field gradients and quadrupole couplings", "method": {"name": "r²SCAN+rVV10", "program": "dft", "known_error": "These runs use's own PAW data, which differ from the ground state's."}, "notes": ["The gradients are for atoms at rest. Vzz is the tensor's principal value of largest size. A coupling is the size of eQVzz/h, for the isotope's tabulated quadrupole moment Q (Stone, IAEA, INDC(NDS)-0833, 2021).", "Spin–orbit coupling is left out, which can move the gradients at and beside Hg and Te. In our tests it moved some heavy elements' by next to nothing, and Bi's in Bi₂Se₃ by over half.", "We haven't compared a gradient at Hg with measurement, so the known error doesn't cover it."], "caution": "Some of these results are doubtful; see the notes after them.", "structure": {"cell": {"a": 6.117, "c": 12.222}, "sites": [["Hg", "8i", 0.2406, 0.2406, 0.3649], ["Te", "2a", 0, 0, 0], ["Se", "2b", 0, 0, 0.5], ["S", "4d", 0, 0.5, 0.25]], "relaxed_in": "r²SCAN+rVV10", "starting_structure": "a calculated one from the Alexandria database"}, "values": {"sites": {"Hg": {"Vzz_1e21_V_per_m2": 2.32, "asymmetry": 0.94, "Vzz_axis": "towards a neighbouring Te", "isotope": "201Hg", "quadrupole_coupling_size_MHz": 21.7, "highest_NQR_line_MHz": 12.4}, "Te": {"Vzz_1e21_V_per_m2": 4.51, "asymmetry": 0.0}, "Se": {"Vzz_1e21_V_per_m2": 7.49, "asymmetry": 0.0}, "S": {"Vzz_1e21_V_per_m2": -2.56, "asymmetry": 0.0, "isotope": "33S", "quadrupole_coupling_size_MHz": 4.29, "highest_NQR_line_MHz": 2.15}}}, "ground_state": {"method": "r²SCAN+rVV10", "program": "dft", "energy_above_hull_meV_per_atom": 45, "magnetic_order": "none"}, "notes_on_the_results": {"notes": ["At Te, Se and S, a coarser mesh of k-points may change the gradient by up to a quarter, or by 0.04 × 10²¹ V/m² where it is small.", "Where the asymmetry is near 1, Vzz's sign and axis say little.", "The remaining notes are on the crystal's structure and ground state.", "The ground state's bands, in r²SCAN+rVV10, touch or overlap only slightly, and that functional can close a real gap."]}, "run_times": {"this_property": ["r²SCAN+rVV10 single point with electric field gradients (8 atoms, 2,025 k-points): 1.7 min on 4 vCPUs (Intel Xeon).", "r²SCAN+rVV10 single point with electric field gradients on a coarser k-mesh as a check (8 atoms, 864 k-points): 49 s on 4 vCPUs (Intel Xeon).", "Together these used 10 vCPU-minutes."]}}